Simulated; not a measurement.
{"formula": "CaAl4O7", "space_group": "C2/c", "property": "point defect", "of": {"defect": "Gd on Ca's site"}, "method": {"name": "r²SCAN supercell at one k-point, searched from several starting structures in PBEsol, relaxed in VASP, given its energies by single points in our DFT code, corrected for its size, and set against HSE06's band edges, with the 4f electrons of Gd held in the core, as many as Gd³⁺ has, but only in VASP", "program": "VASP 6.6.1 for the supercells' structures, with our DFT code for their energies, our DFT code for the band edges and the permittivity, and pydefect 0.10.1 for the correction", "known_error": "This sort of defect wasn't checked systematically, but donors' levels deeper than 0.1 eV were 0.4 eV from measured ones on average, and anion vacancies' 0.6 eV; any level at which the 4f shell of Gd gains or loses an electron is missing, and so is any charge that needs one; formation energies were 0.5 eV off for Schottky and Frenkel pairs, nearly all in halides, and a like calculation of neutral oxygen vacancies was 0.8 eV off. All those tests but the oxygen vacancies' had VASP's energies for the supercells, and not our DFT code's. The cells weren't relaxed again in our DFT code, which would usually change the energies only slightly."}, "notes": ["Charges from +1 to −1 were calculated, in a supercell of 96 atoms whose images lie 10.4 Å apart. There, at one mean-value k-point, away from Γ, VASP relaxed nine defect structures with PBEsol, and then, with r²SCAN, the best at each charge that the defect held. A relaxation stops, often at its first step in the second functional, once it is predicted to gain under 4 meV more in the first or 8 meV in the second, and that gain is counted. One that runs out of steps may have up to 50 meV left. The size correction (after Kumagai and Oba) uses a static permittivity of 6.2 to 13.5 by axis.", "The remaining notes are on the crystal's structure and ground state.", "The gap in r²SCAN is typically 20 to 30% too narrow, by our tests."], "caution": "Some of these results are doubtful; see the notes after them.", "values": {"host_band_gap_eV": 5.83, "stable_charges": [1, 0], "transition_levels": [{"charges": "+1/0", "above_valence_band_eV": 5.74, "below_conduction_band_eV": 0.09, "kind": "shallow donor"}], "formation_energy_with_fermi_level_at_valence_band_top_eV": {"+1": -3.85, "0": 1.89, "-1": 8.04}, "formation_energy_with_fermi_level_in_mid_gap_eV": -0.93, "growth_for_these_energies": {"favours_the_defect": "most", "chemical_potentials_from_elements_at_0_K_eV": {"Gd": -1.51, "Ca": -1.3}, "in_equilibrium_with": ["solid Al₂O₃ from the Materials Project", "solid GdAl₃ from the Materials Project", "solid Gd₃Al₅O₁₂ from the Materials Project"]}}, "structure": {"cell": {"a": 12.855, "b": 8.876, "c": 5.449, "beta": 106.51}, "sites": [["Ca", "4e", 0, 0.1937, 0.25], ["Al", "8f", 0.1204, 0.4405, 0.7442], ["Al", "8f", 0.1632, 0.0861, 0.8038], ["O", "4e", 0, 0.4681, 0.25], ["O", "8f", 0.1152, 0.0532, 0.0689], ["O", "8f", 0.1185, 0.2549, 0.6489], ["O", "8f", 0.1929, 0.4436, 0.0808]], "relaxed_in": "r²SCAN", "starting_structure": "a measured one from the Crystallography Open Database"}, "ground_state": {"method": "r²SCAN", "program": "our DFT code", "energy_above_hull_meV_per_atom": 3, "magnetic_order": "none"}, "notes_on_the_results": {"notes": ["Aligned by the mean electrostatic potential, HSE06's valence-band top lies 0.83 eV below r²SCAN's, and its conduction-band bottom 0.22 eV above r²SCAN's, whose gap is 4.78 eV with the supercell's settings. Unless it is said below, a deep level stays put while those edges move, so its depth changes by that edge's shift.", "The formation energies and levels are from single points in our DFT code with r²SCAN, at the same k-point, on the structures that VASP relaxed: the perfect cell's and the defect's at charges of +1 and −1. The elements' energies are our DFT code's too, as the chemical potentials are. The structures, the spins, the orbitals that decide which states count and the band masses are VASP's. So are r²SCAN's own gap and band edges above. In our DFT code, Gd's seven 4f electrons are in the valence, with their spins parallel to any others.", "The level (+1/0) is shallow: no deeper state of its electron was found by a search that began in PBEsol, and a hydrogen-like model with a calculated band mass of 0.44 free-electron masses binds it by roughly 0.091 eV. No negative state was found to be stable in the gap (though the crossing (+1/−1) lies only 0.12 eV inside the conduction band).", "At a charge of +1, it has 7 O at 2.28 to 2.70 Å, where Ca had 5 O at 2.34 to 2.44 Å.", "At a charge of −1 it or the atoms near it can rearrange, but the best such structure that was found misses being stable by 0.32 eV where it comes nearest: it has 6 O at 2.30 to 2.49 Å, where Ca had 5 O at 2.34 to 2.44 Å, and one O atom has moved 1.6 Å off its site.", "These energies put the crystal 3 meV per atom above its competing phases of other formulas, which is within the functional's error, so it is taken as level with them, which narrows the chemical potentials' range or fixes them.", "In VASP the 4f electrons of Gd are held in the core, so any band edge, level or trapping that they would bring is left out. At a charge of −1 the extra electrons spread widely from each of the search's usual starting structures that settled in PBEsol, whose conduction band lies too low. So four distorted starting structures were relaxed again at a k-point where that band lies 0.84 eV higher. The lowest structure that kept those electrons localised was relaxed in r²SCAN at the usual k-point, and kept them there too.", "O₂ is taken as no richer than at 1000 K and 1 bar, and all else is at 0 K. With the Fermi level less than 3.85 eV above the valence-band top its energy is below zero, so it would form until it had pushed the Fermi level back.", "Only the nearest neighbours are listed, so longer bonds may be left out. HSE06 often makes so wide a gap too narrow, by a few tenths of an eV or, in the widest, by over 2 eV, so levels may lie further from one edge or both than is given, and one just inside the true gap may be missed. The edges' error also passes into the formation energies of charged states, and of those with a shallow or localised carrier."]}, "run_times": {"this_property": ["Our DFT code, r²SCAN single point, 4 runs: from 13 s (24 atoms, 36 k-points) to 65 s (96 atoms, 1 k-point, spin-polarised, charged cell) on 4 vCPUs, summing to 2.8 min.", "Our DFT code, HSE06 single point (24 atoms, 30 k-points): 58 s on 16 vCPUs (AMD EPYC).", "Our DFT code, r²SCAN single point with band energies (24 atoms, 60 k-points, bands at 4 k-points): 16 s on 4 vCPUs (AMD EPYC).", "Our DFT code, r²SCAN DFPT Γ-point phonons, permittivity and Born charges with their ground state (24 atoms, 36 k-points, further k-points of its own for the field's response): 36 s on 16 vCPUs (AMD EPYC).", "pydefect, finite-size charge corrections, 10 runs: 2 to 3 s each on 4 vCPUs, summing to 24 s.", "Its runs, timed or not, include those on the perfect crystal, and any on an element, but not those behind its hull of competing phases."]}}